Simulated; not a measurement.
{"formula": "Rh4Pd5Ge4", "space_group": "I4/m", "property": "relaxed structure and formation energy", "method": {"name": "r²SCAN", "program": "dft", "known_error": "On alloys and other crystals with few anions or none in our tests, it missed measured formation enthalpies by 0.05 eV per atom and volumes by 1.5% on average. Its competing phases and elements may have used any of our builds. Put on one zero, their energies agreed within 0.13 meV per atom in nine of ten, but about one magnetic run in fifty ended in another state."}, "notes": ["A learned potential took the relaxation's first steps, and DFT finished it. No distortion of lower symmetry was looked for, except any that an order of spins or orbitals brings, so the crystal may be unstable against one.", "The hull is built from a list of measured and predicted phases of these elements, in the same method. Most of those were relaxed by a learned potential and then loosely by DFT, which in a few left the potential's cell as it was.", "In our tests the cohesive energies of 22 transition metals missed by 0.4 eV per atom on average, and a compound carries its elements' errors in proportion.", "The states at the Fermi level are averaged over about 0.1 eV.", "A label such as Pd1 counts that element's sites, in the structure's order.", "The formation energy is relative to fcc Rh, fcc Pd (ferromagnetic in r²SCAN, unlike the real metal; the moments lower that metal by about 10 meV per Pd atom) and diamond Ge.", "Our list of phases has no other structure of this formula, so none was compared."], "structure": {"cell": {"a": 9.819, "c": 3.953}, "sites": [["Rh", "8h", 0.1086, 0.406, 0], ["Pd", "2a", 0, 0, 0], ["Pd", "8h", 0.3114, 0.6146, 0], ["Ge", "8h", 0.0842, 0.7535, 0]], "relaxed_in": "r²SCAN", "before_relaxation": {"source": "a calculated one from the Alexandria database", "space_group": "I4/m", "cell": {"a": 9.877, "c": 4.002}, "sites": [["Rh", "8h", 0.1081, 0.4042, 0], ["Pd", "2a", 0, 0, 0], ["Pd", "8h", 0.3123, 0.612, 0], ["Ge", "8h", 0.0877, 0.7541, 0]]}}, "values": {"formation_energy_eV_per_atom": -0.415, "energy_above_hull_meV_per_atom": 66, "cohesive_energy_eV_per_atom": 4.86, "band_gap_eV": 0.0, "states_at_fermi_level_per_eV_per_atom": 0.59, "unenhanced_sommerfeld_coefficient_mJ_per_K2_per_mol_of_atoms": 1.39, "density_g_per_cm3": 10.75, "volume_Å3_per_atom": 14.66, "magnetic_order": "none", "dimensions_of_bonding": 3, "is_polar": false, "nearest_neighbours_Å": {"Rh–Ge": 2.44, "Pd–Ge": 2.56}, "neighbours": {"Rh": "3 Ge (2 at 2.44 and 1 at 2.46 Å), 5 Rh (4 at 2.81 and 1 at 2.82 Å) and 4 Pd (1 at 2.86, 1 at 2.87 and 2 at 2.91 Å)", "Pd1": "4 Ge at 2.56 Å and 8 Pd at 2.93 Å [cuboctahedron]", "Pd2": "5 Ge (2 at 2.58, 1 at 2.61 and 2 at 2.84 Å), 4 Rh (1 at 2.86, 1 at 2.87 and 2 at 2.91 Å) and 4 Pd (2 at 2.93 and 2 at 3.06 Å)", "Ge": "3 Rh (2 at 2.44 and 1 at 2.46 Å) and 6 Pd at 2.56 to 2.84 Å"}, "shortest_distances_of_other_pairs_Å": {"Ge–Ge": 3.62}, "lowest_mixture_of_other_formulas": [{"formula": "RhPdGe", "space_group": "Pnma", "share_of_atoms": 0.808, "formation_energy_eV_per_atom": -0.512, "structure_is_by_analogy": true}, {"formula": "Pd3Ge", "space_group": "Pnma", "share_of_atoms": 0.154, "formation_energy_eV_per_atom": -0.439, "structure_is_by_analogy": true}, {"formula": "Rh", "share_of_atoms": 0.038}], "energy_above_that_mixture_meV_per_atom": 66}, "notes_on_the_results": {"notes": ["No lower state came from starting with parallel or opposed spins."]}, "run_times": {"relaxation_and_ground_state": ["The learned potential PET-MAD, first guess at the structure, which DFT may not use (13 atoms): 9 s on 4 vCPUs (AMD EPYC).", "r²SCAN single point, 6 runs (13 atoms): from 11 s (160 k-points, light settings) to 28 s (160 k-points, spin-polarised, light settings) on 4 vCPUs (Intel Xeon), summing to 2.1 min.", "r²SCAN single point, 6 runs: from 6 s (13 atoms, 160 k-points, spin-polarised, light settings) to 2.5 min (26 atoms, 96 k-points, spin-polarised, light settings) on 16 vCPUs, summing to 3.8 min.", "r²SCAN relaxation (13 atoms, 192 k-points, 6 steps): 13 s on 16 vCPUs (Intel Xeon).", "r²SCAN single point with band energies (13 atoms, 320 k-points, bands at 195 k-points): 19 s on 16 vCPUs (Intel Xeon).", "Together these used 79 vCPU-minutes."]}}